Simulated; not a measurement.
{"formula": "Sr2AgCuSe2F2", "space_group": "P-4m2", "property": "Raman spectrum", "method": {"name": "harmonic modes at Γ, from force constants, Born charges and Raman tensors by perturbation theory in r²SCAN, with Placzek's formula for a powder's areas at 532 nm and 300 K, off resonance", "program": "The DFT code, with our own scripts for the modes, their symmetries and their areas", "known_error": "In our tests on 40 insulators, half of 110 measured Raman lines were met within 1.4%, and nine in ten within 7%; none of those crystals had an imaginary mode at Γ."}, "notes": ["Strongest means of largest area. Widths aren't calculated, and a narrow line may stand taller.", "A mode whose frequency is imaginary or zero has no Raman strength.", "Only a few kinds of bond are examined in naming a mode's motion, so it may also stretch others.", "A negative frequency is an imaginary one.", "Copper's filled 3d levels lie too high in r²SCAN, which often makes the gap far too narrow, so the electrons' response may be several times too large.", "Stability away from Γ wasn't calculated.", "The remaining notes are on the crystal's structure and ground state.", "r²SCAN puts Cu's and Ag's filled d levels too high, so such a compound's gap is typically 0.6 to 1.1 eV too narrow, and can close."], "caution": "Some of these results are doubtful; see the notes after them.", "structure": {"cell": {"a": 4.11, "c": 9.107}, "sites": [["Ag", "1a", 0, 0, 0], ["Sr", "2g", 0, 0.5, 0.3463], ["Cu", "1b", 0.5, 0.5, 0], ["Se", "2g", 0, 0.5, 0.815], ["F", "1c", 0.5, 0.5, 0.5], ["F", "1d", 0, 0, 0.5]], "relaxed_in": "r²SCAN", "starting_structure": "a calculated one from the Open Quantum Materials Database"}, "values": {"lines_allowed_by_symmetry": 14, "strongest_line_cm-1": null, "strongest_line_percent_of_area": null, "strongest_line_efficiency_1e-9_per_cm_per_sr": null, "total_efficiency_1e-9_per_cm_per_sr": null, "lines": [{"frequency_cm-1": -22, "symmetry": "E", "area_percent_of_strongest": null, "kinetic_energy_and_motion": "Se 32%, Ag 28%, Cu 27%"}, {"frequency_cm-1": 52, "symmetry": "B2", "area_percent_of_strongest": null, "kinetic_energy_and_motion": "Cu 78%, Ag 17%"}, {"frequency_cm-1": 64, "symmetry": "E", "area_percent_of_strongest": null, "kinetic_energy_and_motion": "Cu 59%, Ag 20%, Se 17%"}, {"frequency_cm-1": 92, "symmetry": "E", "area_percent_of_strongest": null, "kinetic_energy_and_motion": "Sr 42%, Se 39%"}, {"frequency_cm-1": 92, "symmetry": "B2", "area_percent_of_strongest": null, "kinetic_energy_and_motion": "Sr 55%, Ag 21%"}, {"frequency_cm-1": 115, "symmetry": "E", "area_percent_of_strongest": null, "kinetic_energy_and_motion": "Sr 82%"}, {"frequency_cm-1": 141, "symmetry": "B2", "area_percent_of_strongest": null, "kinetic_energy_and_motion": "Se 50%, Ag 41%; stretches Ag–Se"}, {"frequency_cm-1": 148, "symmetry": "A1", "area_percent_of_strongest": null, "kinetic_energy_and_motion": "Se 58%, Sr 42%"}, {"frequency_cm-1": 157, "symmetry": "E", "area_percent_of_strongest": null, "kinetic_energy_and_motion": "Se 73%, Ag 17%; stretches Ag–Se"}, {"frequency_cm-1": 184, "symmetry": "A1", "area_percent_of_strongest": null, "kinetic_energy_and_motion": "Sr 58%, Se 42%"}, {"frequency_cm-1": 228, "symmetry": "E", "area_percent_of_strongest": null, "kinetic_energy_and_motion": "F 83%, Sr 17%; stretches Sr–F"}, {"frequency_cm-1": 230, "symmetry": "B2", "area_percent_of_strongest": null, "kinetic_energy_and_motion": "F 100%; stretches Sr–F"}, {"frequency_cm-1": 291, "symmetry": "B2", "area_percent_of_strongest": null, "kinetic_energy_and_motion": "F 84%; stretches Sr–F"}, {"frequency_cm-1": 294, "symmetry": "E", "area_percent_of_strongest": null, "kinetic_energy_and_motion": "F 98%; stretches Sr–F"}], "optical_modes_by_where_symmetry_allows_them": {"Raman": "2A1", "Raman and infrared": "5B2 + 7E"}, "mean_electronic_permittivity": 5.19}, "ground_state": {"method": "r²SCAN", "program": "dft", "energy_above_hull_meV_per_atom": 29, "magnetic_order": "none"}, "notes_on_the_results": {"notes": ["By the unsettled areas, the line of largest area above 50 cm⁻¹, at 52 cm⁻¹ and of symmetry B2, has an efficiency of 1282 × 10⁻⁹ per cm and steradian, and 65% of the area of all the transverse lines above 50 cm⁻¹. Together, they have 1984 × 10⁻⁹ per cm and steradian.", "No strongest line or area counts as a value, since the structure is unstable as calculated.", "In the vibration at 52 cm⁻¹, with the largest move of an atom taken as 0.1 Å, the first-order changes of length include −0.07 to +0.07 Å for Cu–Se (2.66 Å long).", "With a least direct gap of only 1.53 eV in r²SCAN, the Raman strengths are rough, and in our test a gap of 1.2 eV gave ZnO the wrong strongest line. They grow fast as a gap narrows, so any error in the gap shows in them, and a laser of 2.33 eV that is near the real gap, or above it, gives other strengths, by resonance.", "An imaginary frequency means that in r²SCAN the crystal would distort along that vibration. Moving the atoms along the vibration at 22i cm⁻¹ would lower the space group to Pm or C2, or further, depending on how its components are combined.", "Polar modes are given at their transverse frequencies, with only the Raman area that is scattered within about 15 cm⁻¹ of those. Their longitudinal and oblique waves scatter at other frequencies, up to 372 cm⁻¹, and are left out of the lines, the total and the shares."]}, "run_times": {"this_property": ["r²SCAN DFPT Γ-point phonons, permittivity and Born charges with their ground state (8 atoms, 100 k-points, further k-points of its own for the field's response): 36 s on 16 vCPUs (AMD EPYC).", "r²SCAN DFPT Γ-point phonons with their ground state (8 atoms, 384 k-points): 42 s on 16 vCPUs (AMD EPYC).", "r²SCAN DFPT Raman tensors and χ⁽²⁾ with their ground state (8 atoms, 108 k-points, 324-point k-mesh for the density and further k-points of its own for the field's response): 1.8 min on 16 vCPUs (Intel Xeon).", "Together these used 49 vCPU-minutes."]}}